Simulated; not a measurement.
{"formula": "Y5Ga3", "space_group": "P6_3/mcm", "property": "plasma frequency and Fermi velocity", "method": {"name": "r²SCAN", "program": "The DFT code and BoltzTraP2 26.3.1", "known_error": "In our tests on 28 metals, its plasma frequencies missed the measured ones by 13% in the median and were mostly too high, most of all in the magnets Fe and FeSn, at 1.7 and 2.6 times the measured."}, "notes": ["BoltzTraP2 interpolated the bands from 297 irreducible k-points. The sums over the Fermi surface are at 300 K, without spin–orbit coupling. The plasma frequency is Drude's, unscreened. All electrons are taken to have one mean free path λ, which isn't calculated. Correlations that make electrons heavier are left out.", "These are the figures of the magnetic order that is given, and can change much with that order.", "The remaining notes are on the crystal's structure and ground state.", "A real form can lie above another if it is made at high pressure or temperature. DFT can also misrank two forms, as r²SCAN puts rutile above anatase, and hcp Co above bcc."], "caution": "The crystal's structure or ground state is in some doubt; see the notes after the results.", "values": {"plasma_frequency_eV": 1.73, "rms_fermi_velocity_1e5_m_per_s": 1.78, "resistivity_times_mean_free_path_1e-16_ohm_m2": 33.8, "lowest_plasma_frequency_eV": 1.45, "highest_plasma_frequency_eV": 2.18, "resistivity_times_mean_free_path_along_best_axis_1e-16_ohm_m2": 21.5, "resistivity_times_mean_free_path_along_worst_axis_1e-16_ohm_m2": 47.3, "spin_polarisation_of_current_percent": -4}, "structure": {"cell": {"a": 8.62, "c": 6.596}, "sites": [["Y", "4d", "1/3", "2/3", 0], ["Y", "6g", 0.2543, 0, 0.25], ["Ga", "6g", 0.6068, 0, 0.25]], "relaxed_in": "r²SCAN", "starting_structure": "a calculated one from the Materials Project"}, "ground_state": {"method": "r²SCAN", "program": "dft", "energy_above_hull_meV_per_atom": 30, "magnetic_order": "ferromagnetic"}, "notes_on_the_results": {"notes": ["The plasma frequency is 1.45 eV in the ab plane and 2.18 along c, with a root mean square of 1.73.", "The resistivity times λ is 47.3 × 10⁻¹⁶ Ω m² in the ab plane and 21.5 along c, with a harmonic mean of 33.8.", "The mean plasma frequency is 1.19 eV for the majority spin and 1.25 eV for the minority spin, which add in squares. In these sums the two spins have 0.48 and 0.48 states per eV and atom, with root-mean-square velocities of 1.73 and 1.82 × 10⁵ m/s. With one relaxation time, the current's spin polarisation is 4%, in favour of the minority spin.", "The remaining notes are on the crystal's structure and ground state.", "Another structure of this formula, a measured one (COD 1528255) in space group P4/ncc, lies 19 meV per atom below the crystal.", "DFT often gives a metal weak moments that the real one lacks, so this one's may not be real."]}, "run_times": {"this_property": ["r²SCAN single point with band energies, 7 runs (16 atoms, 288 k-points, spin-polarised): from 21 s (bands at 28 k-points) to 77 s (bands at 320 k-points) on 16 vCPUs (AMD EPYC), summing to 6.4 min.", "BoltzTraP2, band interpolation and Boltzmann transport, 4 runs (16 atoms, 24 bands): from 4 s (60 irreducible k-points) to 6 s (297 irreducible k-points) on 4 vCPUs (AMD EPYC), summing to 20 s.", "Together these used 1.7 vCPU-hours."]}}